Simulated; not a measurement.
{"formula": "Zr6CoSe2", "space_group": "P-62m", "property": "Bader charges", "method": {"name": "r²SCAN, with Bader's analysis of the density", "program": "our DFT code", "known_error": "In our tests on over 100 crystals, our DFT code's and VASP's mean charges of an element differed by 0.01 e in the median, and by about 0.3 e at most, in perchlorates, where our DFT code's match a calculation with all the electrons."}, "notes": ["Sites are numbered by element in the order of the structure's list, and are given only where an element's atoms differ by 0.05 e or more.", "A Bader charge is not an oxidation state: in a salt it's usually smaller, and in an alloy it also counts how the atoms share the space.", "Our own script averages the atoms' charges, and gives any maximum of the density on a bond between two like atoms of a non-metal or metalloid to those atoms.", "Electrons between the atoms, as in an electride, count as an atom's unless the density has a maximum there."], "caution": "The crystal's structure or ground state is in some doubt; see the notes after the results.", "values": {"mean_charges_e": {"Zr": 0.88, "Co": -2.02, "Se": -1.63}, "charges_of_unlike_sites_e": {"Zr1": 0.83, "Zr2": 0.93}, "mean_basin_volumes_Å3": {"Zr": 17.6, "Co": 20.3, "Se": 24.1}}, "structure": {"cell": {"a": 7.499, "c": 3.573}, "sites": [["Zr", "3f", 0.4156, 0, 0], ["Zr", "3g", 0.7556, 0, 0.5], ["Co", "1a", 0, 0, 0], ["Se", "2d", "1/3", "2/3", 0.5]], "relaxed_in": "r²SCAN", "starting_structure": "a calculated one from the Alexandria database"}, "ground_state": {"method": "r²SCAN", "program": "our DFT code", "energy_above_hull_meV_per_atom": 12, "magnetic_order": "none"}, "notes_on_the_results": {"notes": ["The remaining notes are on the crystal's structure and ground state.", "The crystal lies 12 meV per atom above another structure of this formula, one built by analogy with a form of Zr₆FeSe₂, in space group Pnnm."]}, "run_times": {"this_property": ["Our DFT code, r²SCAN single point with Bader charges (9 atoms, 686 k-points): 30 s on 4 vCPUs (AMD EPYC)."]}}